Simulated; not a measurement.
{"formula": "La10Sn3Bi3", "space_group": "P-62m", "property": "magnetic moments under pressure", "method": {"name": "r²SCAN, from cells of slightly less and more volume with the shape and atoms relaxed, at 0 K", "program": "dft", "known_error": "In our tests of r²SCAN on three strongly magnetic metals, the net moment's fall with pressure was within 12% of the measured one in two of them, but three times too small in YFe₂, and in 29 crystals whose d ln m/d ln V was 1 or more, another meta-GGA found no magnetic order in half, and typically differed by a factor of two in the rest."}, "notes": ["The values leave out spin–orbit coupling.", "The remaining notes are on the crystal's structure and ground state.", "r²SCAN can give a metal moments that are too large, or that the real one lacks, and can choose the wrong order."], "values": {"log_moment_slope_with_log_volume": 0.9, "hydrostatic_bulk_modulus_GPa": 49.1}, "structure": {"cell": {"a": 9.697, "c": 6.837}, "sites": [["La", "3f", 0.2576, 0, 0], ["La", "3g", 0.7414, 0, 0.5], ["La", "4h", "1/3", "2/3", 0.2446], ["Sn", "3f", 0.616, 0, 0], ["Bi", "3g", 0.3836, 0, 0.5]], "relaxed_in": "r²SCAN", "starting_structure": "a calculated one from the Alexandria database"}, "ground_state": {"method": "r²SCAN", "program": "dft", "energy_above_hull_meV_per_atom": 3, "magnetic_order": "ferromagnetic"}, "notes_on_the_results": {"notes": ["With 2% less and more volume (steps of 0.02 in ln V), and the shape and atoms relaxed, in the same magnetic order, the pressure changes by +1.02 and −0.94 GPa, which is a bulk modulus of 49.1 GPa. Each 1% of volume changes a by 0.27% and c by 0.46%.", "The integral of the spin density's size, which is 0.48 μB per atom, changes by −1.89% when squeezed and by +1.70% when stretched, so d ln m/d ln V is 0.90. The net moment changes by −0.106 and +0.095 μB per formula unit."]}, "run_times": {"this_property": ["r²SCAN relaxation in a fixed cell, 5 runs (16 atoms, 200 k-points, spin-polarised): from 83 s (1 step) to 3.2 min (5 steps) on 16 vCPUs (AMD EPYC), summing to 12 min."]}}